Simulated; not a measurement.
{"formula": "RbRa2AtO6", "space_group": "R-3", "property": "spin–orbit splittings at the band edges", "method": {"name": "r²SCAN with spin–orbit coupling", "program": "dft", "known_error": "In our tests on 11 semiconductors with no atom heavier than tellurium, r²SCAN's split-off energies were typically 5% under the measured ones (in Carrier and Wei, arXiv:cond-mat/0403409), while its gaps are usually too narrow, and its spin splittings have had only one test against measurement (Sakano et al., arXiv:1205.3005)."}, "notes": ["The bands, and so the gap, were made self-consistent with spin–orbit coupling, with no atom moved.", "The crystal has an inversion, which with time reversal keeps every level twofold, so no band's spins are split.", "Coordinates of k are in the reciprocal axes of the conventional cell.", "The remaining notes are on the crystal's structure and ground state.", "Nearly all the compounds of At and Ra from which the hull is built are copies of like elements' compounds, so a missing competing phase is likelier than usual.", "Spin–orbit coupling, left out unless a result names it, is strong in At. In our r²SCAN tests it raised four astatides' formation energies by 0.2 eV per At atom, lowered KAtF₄'s by as much, and narrowed the astatides' gaps by up to 0.9 eV.", "The gap in r²SCAN is typically 20 to 30% too narrow, by our tests."], "values": {"r²SCAN_gap_without_the_coupling_eV": 1.89, "r²SCAN_gap_with_the_coupling_eV": 1.92, "valence_top_at": "zone-boundary point k = (0.5, 0, 0.5)", "conduction_bottom_at": "Γ", "valence_spin_splitting_meV": 0, "valence_spin_splitting_coefficient_α_eV_Å": 0, "conduction_spin_splitting_meV": 0, "conduction_spin_splitting_coefficient_α_eV_Å": 0}, "structure": {"cell": {"a": 6.572, "c": 15.178}, "sites": [["Rb", "3a", 0, 0, 0], ["Ra", "6c", 0, 0, 0.2548], ["At", "3b", 0, 0, 0.5], ["O", "18f", 0.0554, 0.2708, 0.5764]], "relaxed_in": "r²SCAN", "starting_structure": "a guess, made by putting other elements into another crystal's structure, with its cell estimated from like compounds, by learned potentials and a fit to DFT's volumes"}, "ground_state": {"method": "r²SCAN", "program": "dft", "energy_above_hull_meV_per_atom": 0, "magnetic_order": "none"}, "notes_on_the_results": {"notes": ["Without the coupling, neither edge is a threefold level that lies clear of the other bands, so no split-off energy is given."]}, "run_times": {"this_property": ["r²SCAN+SOC single point with band energies (10 atoms, 4×4×4 k-mesh, with a search for the band edges over many further k-points): 2.0 min on 16 vCPUs (Intel Xeon)."]}}